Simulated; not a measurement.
{"formula": "Hg2CdS3", "space_group": "Cc", "property": "point defect", "of": {"defect": "S vacancy", "site": ["S", "4a", 0.3727, 0.4163, 0.1234]}, "method": {"name": "r²SCAN+rVV10 supercell at one k-point, searched from several starting structures in PBEsol, corrected for its size, and set against HSE06's band edges", "program": "VASP 6.6.1, with our DFT code for the band edges and the permittivity, and pydefect 0.10.1 for the correction", "known_error": "Seven anion vacancies' levels were 0.6 eV from measured ones on average; formation energies were 0.5 eV off for Schottky and Frenkel pairs, nearly all in halides, and a like calculation of neutral oxygen vacancies was 0.8 eV off."}, "notes": ["Only the nearest neighbours are listed, so longer bonds may be left out."], "caution": "Some of these results are doubtful; see the notes after them.", "values": {"host_band_gap_eV": 0.95, "stable_charges": [2, 0], "further_charges_may_be_stable": true, "transition_levels": [{"charges": "+2/0", "above_valence_band_eV": 0.74, "below_conduction_band_eV": 0.21}], "formation_energy_with_fermi_level_at_valence_band_top_eV": {"+2": -0.31, "0": 1.17}, "formation_energy_with_fermi_level_in_mid_gap_eV": 0.64, "growth_for_these_energies": {"favours_the_defect": "most", "chemical_potentials_from_elements_at_0_K_eV": {"S": -0.48}, "in_equilibrium_with": ["the phases into which the crystal would decompose, in its place", "elemental Hg", "solid CdS from the Materials Project"]}, "opposite_growth": {"chemical_potentials_from_elements_at_0_K_eV": {"S": 0.0}, "in_equilibrium_with": ["the phases into which the crystal would decompose, in its place", "elemental S"], "adds_to_formation_energy_eV": 0.48}}, "structure": {"cell": {"a": 7.2, "b": 12.468, "c": 7.207, "beta": 109.52}, "sites": [["Hg", "4a", 0.0004, 0.0831, -0.0008], ["Hg", "4a", 0, 0.2507, 0.5], ["Cd", "4a", 0.4993, 0.0834, 0.4988], ["S", "4a", 0.3727, 0.4163, 0.1234], ["S", "4a", 0.3766, 0.0818, 0.1264], ["S", "4a", 0.3762, 0.249, 0.624]], "relaxed_in": "r²SCAN+rVV10", "starting_structure": "a calculated one from the Alexandria database"}, "ground_state": {"method": "r²SCAN+rVV10", "program": "our DFT code", "energy_above_hull_meV_per_atom": 32, "magnetic_order": "none"}, "notes_on_the_results": {"notes": ["Charges from +2 to 0 were calculated, in a supercell of 48 atoms whose images lie 11.0 Å apart. There, at one mean-value k-point, away from Γ, VASP relaxed ten defect structures with PBEsol, and then, with r²SCAN+rVV10, the best at each charge that the defect held. A relaxation stops, often at its first step in the second functional, once it is predicted to gain under 4 meV more in the first or 8 meV in the second, and that gain is counted. One that runs out of steps may have up to 50 meV left. The size correction (after Kumagai and Oba) uses a static permittivity taken as 15.5 to 16.5 by axis. In our DFT code's perturbation theory with r²SCAN a polar vibration is too near zero in frequency to fix the permittivity, and that vibration is taken as real and very soft. That functional gives this crystal a direct gap of only 0.37 eV, so the permittivity is a rough one, from a coarse k-mesh that avoids the points of high symmetry. Of three sites it is on the one that is lowest at a charge of +2, by 0.02 and 0.25 eV in PBEsol. Its other charges were started only there, and on another site its levels may differ.", "Aligned by the mean electrostatic potential, HSE06's valence-band top lies 0.34 eV below r²SCAN+rVV10's, and its conduction-band bottom 0.29 eV above r²SCAN+rVV10's, whose gap is 0.32 eV with the supercell's settings. These values leave out spin–orbit coupling, which narrows the ground state's gap by 0.05 eV. Unless it is said below, a deep level stays put while those edges move, so its depth changes by that edge's shift.", "The level (+2/0) takes more than one electron at once (negative U), and there the charge +1 lies 0.19 eV higher by a hydrogen-like estimate.", "At a charge of +2, its nearest Cd (at first 2.53 Å away) moves about 0.65 Å outwards, and its 3 nearest Hg (at first 2.55 Å away) move about 0.6 Å outwards. At a charge of 0, one Hg atom nearby moves 1.3 Å towards the site, and then has 1 Cd at 2.77 Å and 3 S at 2.89 to 3.00 Å.", "These energies put the crystal 32 meV per atom above its competing phases of other formulas, so it is taken as level with them, which narrows the chemical potentials' range or fixes them.", "No run was made at a negative charge, since the search stops where PBEsol shows no level of the defect's own for more electrons, so such a state isn't ruled out.", "With the Fermi level less than 0.16 eV above the valence-band top its energy is below zero, so it would form until it had pushed the Fermi level back.", "The remaining notes are on the crystal's structure and ground state.", "In r²SCAN+rVV10, a gap as narrow as this crystal's is often half the real one, or less."]}, "run_times": {"this_property": ["Our DFT code, r²SCAN single point, 2 runs (12 atoms): 30 s (32 k-points) and 79 s (135 k-points) on 4 vCPUs (Intel Xeon).", "Our DFT code, r²SCAN single point with band energies (12 atoms, 84 k-points, bands at 150 k-points): 23 s on 16 vCPUs (AMD EPYC).", "Our DFT code, r²SCAN single point with band energies, 2 runs (12 atoms): 19 s (4×4×4 k-mesh, bands at 4 k-points) and 57 s (84 k-points, bands at 5 k-points) on 4 vCPUs.", "Our DFT code, HSE06 single point (12 atoms, 63 k-points): 3.0 min on 16 vCPUs (AMD EPYC).", "Our DFT code, r²SCAN DFPT permittivity and Born charges with their ground state (12 atoms, 3×3×3 k-mesh): 2.7 min on 16 vCPUs (AMD EPYC).", "Our DFT code, r²SCAN DFPT Γ-point phonons with their ground state (12 atoms, 3×3×3 k-mesh): 19 min on 16 vCPUs (AMD EPYC).", "pydefect, finite-size charge corrections, 8 runs: 2 to 3 s each on 4 vCPUs (AMD EPYC), summing to 20 s.", "Its runs, timed or not, include those on the perfect crystal, and any on an element, but not those behind its hull of competing phases."]}}